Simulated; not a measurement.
{"formula": "LiAg2PSe4", "space_group": "I-4", "property": "orbital make-up of the electronic states", "method": {"name": "r²SCAN, with Löwdin's projections of the states", "program": "our DFT code", "known_error": "In our tests on 61 crystals, our DFT code and VASP agreed within 0.05 eV on a centre and 1 point on a share nine times in ten, but another choice of orbitals often changes a share by 10 to 60% of itself, and typically moves a centre by 0.1 eV, or by 0.3 for an early metal's d and 0.7 for a metal's p."}, "notes": ["Our DFT code projects the states on free atoms' orbitals, made orthogonal by Löwdin's method, and our own script averages over energy, so counts and shares are approximate.", "A shell's centre is the mean energy of the middle 80% of its filled states, over all its element's atoms, and its marks are the means around their 10% and 90% points. Its count includes its share of the bonds, so a formally empty shell has one too.", "Energies are from the valence-band top, and states are counted down to −12 eV, or −17 for P 3p and Se 4p. A shell may have gaps between its marks, so its centre is a mean and needn't be a level. Weight in a distant band can pull a mark far out, and the centre too.", "The shares of the highest filled and the lowest empty state are means over any states that are degenerate with them. Those within 0.3 eV can differ, since a flatter band nearby can outweigh that state.", "These states are calculated without spin–orbit coupling, which would split Se 4p.", "The remaining notes are on the crystal's structure and ground state.", "r²SCAN puts Cu's and Ag's filled d levels too high, so such a compound's gap is typically 0.6 to 1.1 eV too narrow, and can close."], "caution": "Some of these results are doubtful; see the notes after them.", "structure": {"cell": {"a": 5.917, "c": 11.06}, "sites": [["Li", "2a", 0, 0, 0], ["Ag", "2b", 0, 0, 0.5], ["Ag", "2c", 0, 0.5, 0.25], ["P", "2d", 0, 0.5, 0.75], ["Se", "8g", 0.2083, 0.276, 0.8674]], "relaxed_in": "r²SCAN", "starting_structure": "a calculated one from the Alexandria database"}, "values": {"filled_shells": {"Ag 4d": {"electrons_per_atom": 9.9, "centre_eV": -3.24, "lower_mark_eV": -4.1, "upper_mark_eV": -1.5}, "P 3p": {"electrons_per_atom": 2.9, "centre_eV": null, "lower_mark_eV": null, "upper_mark_eV": -3.4}, "Se 4p": {"electrons_per_atom": 4.7, "centre_eV": -2.68, "lower_mark_eV": -5.8, "upper_mark_eV": -0.5}}, "shares_within_0.3_eV_of_the_valence_band_top_percent": {"Se 4p": 75, "Ag 4d": 21, "the rest": 3}, "shares_within_0.3_eV_of_the_conduction_band_bottom_percent": {"Se 4p": 53, "Ag 4d": 3, "the rest": 44}, "shares_of_the_highest_filled_state_percent": {"Se 4p": 77, "Ag 4d": 21, "the rest": 2}, "shares_of_the_lowest_empty_state_percent": {"Se 4p": 28, "Ag 4d": 2, "the rest": 69}}, "ground_state": {"method": "r²SCAN", "program": "our DFT code", "energy_above_hull_meV_per_atom": 24, "magnetic_order": "none"}, "notes_on_the_results": {"notes": ["Part of P 3p lies far down, among the s bands, which pull its lower mark down to −13.2 eV, and can pull its centre too, which comes out at −6.79 eV, so neither is given as a value.", "The rest of the states lies in shells that aren't named, such as most elements' outer s, or in no orbital, as between the atoms. At the conduction-band bottom it is so large that the named shells are a poor description. Most metals' empty p shells aren't projected on, so their neighbours' counts and shares take in part of that weight."]}, "run_times": {"this_property": ["Our DFT code, r²SCAN single point with density of states (8 atoms, 5×5×5 k-mesh, 11×11×11 k-mesh for the density of states): 32 s on 16 vCPUs (Intel Xeon)."]}}